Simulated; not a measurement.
{"fragment": "CHCCC", "formula": "C4H", "face": "RuAl(110)", "about": "Part of a network of reactions for the thermal atomic layer deposition of RuAl on itself. The slab was cut from the crystal at rev-vdW-DF2's lattice (a = 2.993 Å), and is 6.3 Å thick, with its lowest 50% of atoms held and Al and Ru outermost. In rev-vdW-DF2 its surface energy is 42% above that of the lowest face that was tried, (100), at chemical potentials midway between those of the film's equilibria with its two neighbouring solids. In rev-vdW-DF2's tests of this slab with Cl, CO and an adatom, a finer k-mesh than the energies' moved an energy of adsorption by up to 0.007 eV (0.4%), a wider cell (where the site was the same) by 0.01 eV (0.6%), and more held layers by 0.05 eV (2.7%), where the percentages are of those energies' mean size. The clean slab has no moment in rev-vdW-DF2, but r²SCAN+rVV10 has a magnetic state that is 1 meV an atom lower, which isn't used.", "method": "Plane-wave PAW DFT. rev-vdW-DF2 made the structures and vibrations, from starts that learned potentials proposed, and r²SCAN+rVV10, optB88-vdW and RPBE are single points on those structures. optB88-vdW is close kin to rev-vdW-DF2, so their agreement shows little, and RPBE has no dispersion, so it binds large fragments too weakly. A star marks what is adsorbed. Each fragment is alone in its cell on a clean face, where a film that grows is crowded and rough. Energies are electronic, with no zero-point energy unless they say so. The slab is Al32Ru32, with its lowest 32 atoms held, in a cell of 1.01 nm² by 22.5 Å, with a dipole correction. Its k-mesh is 2×2 shifted for structures and 3×3 for energies, which are extrapolated from a Gaussian smearing of 0.2 eV. Each energy had a search for lower electronic states. rev-vdW-DF2's also tested for a magnet, and the other methods have spin only where it found one. Free molecules and solids were relaxed in rev-vdW-DF2 too, in cells and meshes of their own, and each method has one cutoff for them and the slab. Atoms count as bonded within 1.22 times the sum of their covalent radii plus 0.1 Å, and hollows of different stacking aren't told apart. Wavenumbers are with the slab held still, so by the reduced mass the stretch of a bond to one of its atoms is too low, by up to about half where that atom is much the lighter.", "search": "The learned potential PET-MAD relaxed 112 starts, which were made by docking it at random sites. It then tried 64 changes to the lowest. Another learned potential relaxed 144 more starts. DFT relaxed 4 of the proposed structures.", "known_errors": ["Against 9 binding energies of H, O and small molecules on Ru, Rh and Ir, derived from measurements, the mean absolute error was 0.33 eV (29% of the mean size) in rev-vdW-DF2, 0.49 (43%) in r²SCAN+rVV10, 0.33 (29%) in optB88-vdW and 0.29 (25%) in RPBE. In rev-vdW-DF2, all of them were too strong. RPBE's error is mostly that of NH₃ and two alkanes, which it binds too weakly or not at all. In rev-vdW-DF2, 7 differences between them of over 0.2 eV (0.61 on average) were 25% off, and 100% had the right sign. So rev-vdW-DF2 missed our pass mark (0.2 eV and 25%, with differences under 50% off and 85% right in sign). Trends between faces are barely tested. No measured case had a halogen, a precursor or a large ligand, or was on Mo or a compound.", "A random 75 early fragments were searched again, about three times as hard and from another seed. In rev-vdW-DF2 that found a state over 0.1 eV lower (3% of a mean formation energy) in 6 of them, by at most 0.8 eV. The larger ones among them had had about 50 to 65 starts on PET-MAD, where later ones have 112."], "first_starts_that_became_something_else_on_PET-MAD": {"CCHCC*": 1}, "formation_energy_eV": {"reaction": "4 CH4(g) → CHCCC* + 7.5 H2(g)", "rev-vdW-DF2": 5.51, "r²SCAN+rVV10": 5.91, "optB88-vdW": 5.66, "RPBE": 6.83, "range": "1.32 eV, 22% of their mean size (0.40 eV without RPBE)", "signs": "agree"}, "in_rev-vdW-DF2": {"bonded": "C to 1 Al and 2 Ru (×2); C to 1 Al and 1 Ru; C to 2 Al and 1 Ru", "bonds_to_the_slab_Å": {"C1–Ru(s)": [1.97, 2.09], "C1–Al(s)": [2.11], "C2–Ru(s)": [2.21], "C2–Al(s)": [2.25], "C3–Ru(s)": [2.09], "C3–Al(s)": [2.27, 2.47], "C4–Ru(s)": [2.14, 2.16], "C4–Al(s)": [2.2]}, "own_bonds_Å": {"C1–C2": 1.35, "C2–C3": 1.39, "C3–C4": 1.4, "C4–H5": 1.11}, "bader_charge_e": -1.86, "bader_charges_e": {"C1": -0.63, "C2": -0.38, "C3": -0.41, "C4": -0.52, "H5": 0.09}, "work_function_eV": {"clean": 4.91, "with_it": 4.87}, "d_band_centre_of_the_bonded_atoms_when_clean_eV": -0.83, "largest_move_of_a_slab_atom_Å": 0.27, "wavenumbers_cm-1": "241 271 320 338 392 420 452 477 524 684 834 929 1311 1527 2915", "poses_and_their_eV_above_it_on_the_structures_mesh": [["C to 1 Al and 2 Ru (×2); C to 1 Al and 1 Ru; C to 2 Al and 1 Ru", 0.0], ["C to 1 Al and 2 Ru; C to 1 Al and 1 Ru (×2); C to 2 Ru", 0.02], ["C to 1 Al and 2 Ru (×3); C to 1 Al", 0.18], ["C to 1 Al and 2 Ru; C to 1 Ru; C to 1 Al and 1 Ru (×2)", 0.42]], "structure_Å": "C1 0.00 0.00 1.27; C2 -0.03 -1.31 1.57; C3 0.66 -2.51 1.50; C4 0.55 -3.91 1.49; H5 0.55 -4.51 2.42; Al(s) 1.35 -0.80 -0.14; Ru(s) -1.53 -0.74 0.05; Ru(s) 0.25 1.59 0.12; Al(s) -0.80 -3.20 -0.09; Ru(s) 2.05 -3.23 0.11; Ru(s) 0.24 -5.52 0.09"}, "run_times": ["a search for a fragment's poses with the learned potential PET-MAD (69 atoms): 185 s on 16 vCPUs (Intel Xeon).", "relaxations with a learned potential, and not DFT (69 atoms): 22 s on one shared H100.", "rev-vdW-DF2 relaxation of a slab, 5 runs (64 to 69 atoms): 22 to 56 s each on 16 vCPUs (AMD EPYC, Intel Xeon).", "rev-vdW-DF2 single point on a slab, with a search for lower electronic states, 4 runs (64 to 69 atoms): 40 to 566 s each on 16 vCPUs (AMD EPYC, Intel Xeon).", "r²SCAN+rVV10 single point on a slab, with a search for lower electronic states, 2 runs (64 to 69 atoms): 60 to 86 s each on 16 vCPUs (AMD EPYC).", "optB88-vdW single point on a slab, with a search for lower electronic states, 2 runs (64 to 69 atoms): 32 to 61 s each on 16 vCPUs (AMD EPYC, Intel Xeon).", "RPBE single point on a slab, with a search for lower electronic states, 2 runs (64 to 69 atoms): 22 to 45 s each on 16 vCPUs (Intel Xeon).", "rev-vdW-DF2 force constants of an adsorbate by finite differences in the DFT code (69 atoms): 290 s on 16 vCPUs (AMD EPYC)."]}